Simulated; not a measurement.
{"formula": "TiP2O6F2", "space_group": "P-3", "property": "spin–orbit splittings at the band edges", "method": {"name": "r²SCAN with spin–orbit coupling", "program": "dft", "known_error": "In our tests on 11 semiconductors with no atom heavier than tellurium, r²SCAN's split-off energies were typically 5% under the measured ones (in Carrier and Wei, arXiv:cond-mat/0403409), while its gaps are usually too narrow, and its spin splittings have had only one test against measurement (Sakano et al., arXiv:1205.3005)."}, "notes": ["The bands, and so the gap, were made self-consistent with spin–orbit coupling, with no atom moved.", "The crystal has an inversion, which with time reversal keeps every level twofold, so no band's spins are split.", "Coordinates of k are in the reciprocal axes of the conventional cell.", "The remaining notes are on the crystal's structure and ground state.", "In a wide-gap oxide of Ti, V, Nb, Ta, Mo or W, the gap in r²SCAN+rVV10 is typically 0 to 15% below the measured edge of absorption, by our tests."], "caution": "The crystal's structure or ground state is in some doubt; see the notes after the results.", "structure": {"cell": {"a": 5.057, "c": 6.332}, "sites": [["Ti", "1a", 0, 0, 0], ["P", "2d", "1/3", "2/3", 0.2405], ["O", "6g", 0.0914, 0.3479, 0.1763], ["F", "2d", "1/3", "2/3", 0.4841]], "relaxed_in": "r²SCAN+rVV10", "starting_structure": "a calculated one from the Open Quantum Materials Database"}, "values": {"r²SCAN_gap_without_the_coupling_eV": 3.65, "r²SCAN_gap_with_the_coupling_eV": 3.65, "valence_top_at": "near k = (0, 0.33, 0.33)", "conduction_bottom_at": "Γ", "valence_spin_splitting_meV": 0, "valence_spin_splitting_coefficient_α_eV_Å": 0, "conduction_spin_splitting_meV": 0, "conduction_spin_splitting_coefficient_α_eV_Å": 0}, "ground_state": {"method": "r²SCAN+rVV10", "program": "dft", "energy_above_hull_meV_per_atom": 0, "magnetic_order": "none"}, "notes_on_the_results": {"notes": ["Without the coupling, the conduction edge at Γ has three levels within 144 meV. With it, the second pair of levels there lies 139 meV higher than the first, and the third 156 meV higher. The closest fit to one threefold level has a split-off energy of 27 meV. That doesn't count as a value, since unrelated levels can fit so small an energy by chance.", "Without the coupling, the valence edge isn't a threefold level that lies clear of the other bands, so it gets no split-off energy.", "The remaining notes are on the crystal's structure and ground state.", "The crystal's relaxation moved far from the starting structure."]}, "run_times": {"this_property": ["r²SCAN single point, 2 runs (11 atoms): 6 s (81 k-points) and 10 s (288 k-points) on 4 vCPUs (AMD EPYC).", "r²SCAN single point with band energies, 2 runs (11 atoms, 81 k-points): 7 s (bands at 27 k-points) and 12 s (bands at 89 k-points) on 4 vCPUs (AMD EPYC).", "r²SCAN+SOC single point with band energies (11 atoms, 81 k-points, with a search for the band edges over many further k-points): 7 s on 16 vCPUs (AMD EPYC).", "Together these used 4.2 vCPU-minutes."]}}